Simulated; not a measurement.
{"formula": "CdSiP2", "space_group": "I-42d", "property": "a U for most anions' p and metals' d shells, and the gap", "method": {"name": "ACBN0, starting from the crystal as relaxed in r²SCAN", "program": "Octopus 16.4; Quantum ESPRESSO 7.5", "run_in": "PBEsol+U by ACBN0", "as_run": ["Octopus calculated a U, less its J, for each shell below, from its own orbitals and occupations by ACBN0, self-consistently in PBEsol, without spin or spin–orbit coupling and with no atom moved."], "by_quantity": ["band gap: PBEsol with ACBN0's U's"], "in_general": "ACBN0 gives most anions' p shells and most metals' filled or filling d shells a U, from their Hartree–Fock energy, self-consistently in PBEsol without spin–orbit coupling. Its orbitals aren't orthogonalised, which can change gaps by 1 eV. A magnet starts from its ground state's order, and its orbitals' states aren't searched. On 67 crystals, four magnetic, our tests missed measured gaps by 0.5 eV on average, and by up to 2.4. Octopus calculates the U's and the bands, and Quantum ESPRESSO checks the gap with the same U's. Our own scripts read the gaps from them."}, "notes": ["Octopus calculated a U, less its J, for each shell below, from its own orbitals and occupations by ACBN0, self-consistently in PBEsol, without spin or spin–orbit coupling and with no atom moved.", "Hubbard U: Cd 4d 14.32 and P 3p 3.20 eV. No other shell gets one. A state counts towards a U by its share on that shell, so the U is smaller, often by half, where the shell's band mixes with another.", "The band edges were sought on the k-mesh, and at the ground state's own edges and nearest valleys."], "values": {"band_gap_by_ACBN0_in_eV": 1.97, "mean_U_of_the_most_electronegative_anion's_p_shell_by_ACBN0_in_eV": 3.2}, "structure": {"cell": {"a": 5.696, "c": 10.476}, "sites": [["Cd", "4a", 0, 0, 0], ["Si", "4b", 0, 0, 0.5], ["P", "8d", 0.2963, 0.25, 0.125]], "relaxed_in": "r²SCAN", "starting_structure": "a calculated one from the Open Quantum Materials Database"}, "notes_on_the_results": {"notes": ["Band gap: those U's give 1.97 eV (Quantum ESPRESSO, which checks it, gives 1.98 eV). It is direct. In plain PBEsol, on the same structure, the gap is 1.25 eV."]}, "run_times": {"this_calculation": ["Octopus, PBEsol ACBN0 self-consistent DFT+U ground state with a second run without U (8 atoms, 32 k-points, 40×34×40 real-space grid): 8.0 min on 16 vCPUs (AMD EPYC)."]}}